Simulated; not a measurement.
{"formula": "K3AuO", "space_group": "Pm-3m", "property": "effective masses", "method": {"name": "r²SCAN+rVV10 without spin–orbit coupling or phonons, as the bare bands' conductivity masses, averaged over each edge's carriers at 300 K", "program": "The DFT code and BoltzTraP2 26.3.1"}, "notes": ["The distance to the next band is the least at one k-point, among the states within 0.1 eV of the edge.", "Spin–orbit coupling on its heavy atoms can change the masses markedly."], "caution": "Some of these results are doubtful; see the notes after them.", "values": {"electron_mass_mₑ": 0.4, "electron_density_of_states_mass_mₑ": 0.85, "effective_density_of_conduction_states_at_300_K_per_cm3": 2e+19, "conduction_bottom_at": "X", "distance_to_the_next_conduction_band_eV": 2.26, "hole_mass_mₑ": 2.2, "hole_density_of_states_mass_mₑ": 9.1, "effective_density_of_valence_states_at_300_K_per_cm3": 6.8e+20, "valence_top_at": "Γ", "distance_to_the_next_valence_band_eV": 0.0}, "structure": {"cell": {"a": 5.177}, "sites": [["K", "3c", 0, 0.5, 0.5], ["Au", "1a", 0, 0, 0], ["O", "1b", 0.5, 0.5, 0.5]], "relaxed_in": "r²SCAN+rVV10", "starting_structure": "a measured one from the Crystallography Open Database"}, "ground_state": {"method": "r²SCAN+rVV10", "program": "dft", "energy_above_hull_meV_per_atom": 31, "magnetic_order": "none"}, "notes_on_the_results": {"notes": ["Three bands meet at the valence top.", "The gap of these bands, 0.64 eV, is well under HSE06's with spin–orbit coupling, 1.38, so their edges may be other states than the real ones, or have other shapes.", "The remaining notes are on the crystal's structure and ground state.", "Learned potentials relaxed some other structures of this formula and put them higher, and DFT didn't calculate them, so one may still be lower.", "In our tests on compounds of Rh, Ir, Pd, Pt or Au with oxygen or a halogen, so narrow a gap in r²SCAN+rVV10 was typically 45 to 65% narrower than HSE06's, which may itself be too wide."], "on_the_method": {"known_error": "These bands' gap is far from HSE06's, which our tests don't cover, and a light band's mass can then be off by a factor of two or more."}}, "run_times": {"this_property": ["r²SCAN+rVV10 single point with band energies, 4 runs (5 atoms, 256 k-points): from 5 s (bands at 1 k-point) to 12 s (bands at 132 k-points) on 4 vCPUs (AMD EPYC), summing to 36 s.", "r²SCAN+rVV10 single point with band energies, 3 runs (5 atoms, 256 k-points): from 6 s (bands at 245 k-points) to 11 s (bands at 320 k-points) on 16 vCPUs (AMD EPYC), summing to 26 s.", "BoltzTraP2, band interpolation and Boltzmann transport (5 atoms, 4 bands, 534 irreducible k-points): 21 s on 4 vCPUs (AMD EPYC).", "Together these used 11 vCPU-minutes."]}}